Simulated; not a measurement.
{"formula": "La4AuGa12", "space_group": "Im-3m", "property": "relaxed structure and formation energy", "method": {"name": "r²SCAN", "program": "dft", "known_error": "On alloys and other crystals with few anions or none in our tests, it missed measured formation enthalpies by 0.05 eV per atom and volumes by 1.5% on average. Its competing phases and elements may have used any of our builds. Put on one zero, their energies agreed within 0.13 meV per atom in nine of ten, but about one magnetic run in fifty ended in another state."}, "notes": ["A learned potential took the relaxation's first steps, and DFT finished it. No distortion of lower symmetry was looked for, except any that an order of spins or orbitals brings, so the crystal may be unstable against one.", "The values with spin–orbit coupling rest on a further run, with no atom moved. All the others leave it out.", "The hull is built from a list of measured and predicted phases of these elements, in the same method. Most of those were relaxed by a learned potential and then loosely by DFT, which in a few left the potential's cell as it was.", "In our tests the cohesive energies of 22 transition metals missed by 0.4 eV per atom on average, and a compound carries its elements' errors in proportion.", "The states at the Fermi level are averaged over about 0.1 eV.", "A label such as Ga1 counts that element's sites, in the structure's order.", "The formation energy is relative to double hcp La, fcc Au and α-Ga.", "Our list of phases has no other structure of this formula, so none was compared."], "structure": {"cell": {"a": 8.927}, "sites": [["La", "8c", 0.25, 0.25, 0.25], ["Au", "2a", 0, 0, 0], ["Ga", "12d", 0.25, 0, 0.5], ["Ga", "12e", 0.309, 0, 0]], "relaxed_in": "r²SCAN", "before_relaxation": {"source": "a calculated one from the Alexandria database", "space_group": "Im-3m", "cell": {"a": 8.983}, "sites": [["La", "8c", 0.25, 0.25, 0.25], ["Au", "2a", 0, 0, 0], ["Ga", "12d", 0.25, 0, 0.5], ["Ga", "12e", 0.306, 0, 0]]}}, "values": {"formation_energy_eV_per_atom": -0.601, "energy_above_hull_meV_per_atom": 95, "cohesive_energy_eV_per_atom": 3.73, "band_gap_eV": 0.0, "states_at_fermi_level_per_eV_per_atom": 0.33, "unenhanced_sommerfeld_coefficient_mJ_per_K2_per_mol_of_atoms": 0.78, "density_g_per_cm3": 7.42, "volume_Å3_per_atom": 20.93, "magnetic_order": "none", "formation_energy_with_spin_orbit_eV_per_atom": -0.603, "band_gap_with_spin_orbit_eV": 0.0, "states_at_fermi_level_with_spin_orbit_per_eV_per_atom": 0.33, "dimensions_of_bonding": 3, "is_polar": false, "nearest_neighbours_Å": {"Au–Ga": 2.76, "Ga–Ga": 2.81, "La–Ga": 3.16}, "neighbours": {"La": "12 Ga (6 at 3.16 and 6 at 3.20 Å) [distorted cuboctahedron]", "Au": "6 Ga at 2.76 Å [octahedron]", "Ga1": "8 Ga (4 at 2.81 and 4 at 3.16 Å) and 4 La at 3.16 Å [cuboctahedron]", "Ga2": "1 Au at 2.76 Å, 4 Ga at 2.81 Å and 4 La at 3.20 Å"}, "shortest_distances_of_other_pairs_Å": {"La–Au": 3.87}, "lowest_mixture_of_other_formulas": [{"formula": "LaGa3", "space_group": "C2/m", "share_of_atoms": 0.706, "formation_energy_eV_per_atom": -0.682, "structure_is_by_analogy": true}, {"formula": "LaAuGa3", "space_group": "I4mm", "share_of_atoms": 0.294, "formation_energy_eV_per_atom": -0.729, "structure_is_by_analogy": true}], "energy_above_that_mixture_meV_per_atom": 95}, "notes_on_the_results": {"notes": ["No moments survive from a start with parallel spins."]}, "run_times": {"relaxation_and_ground_state": ["The learned potential PET-MAD, first guess at the structure, which DFT may not use (17 atoms): 9 s on 4 vCPUs (AMD EPYC).", "r²SCAN single point, 4 runs (17 atoms): from 14 s (5×5×5 k-mesh, light settings) to 29 s (7×7×7 k-mesh) on 4 vCPUs (Intel Xeon), summing to 81 s.", "r²SCAN relaxation (17 atoms, 5×5×5 k-mesh, 4 steps): 8 s on 16 vCPUs (AMD EPYC).", "r²SCAN single point with band energies (17 atoms, 5×5×5 k-mesh, bands at 47 k-points): 8 s on 16 vCPUs (AMD EPYC).", "r²SCAN single point with density of states (17 atoms, 4×4×4 k-mesh, 8×8×8 k-mesh for the density of states): 24 s on 4 vCPUs (Intel Xeon).", "r²SCAN+SOC single point with density of states (17 atoms, 4×4×4 k-mesh, 8×8×8 k-mesh for the density of states): 23 s on 16 vCPUs (AMD EPYC).", "Together these used 18 vCPU-minutes."]}}